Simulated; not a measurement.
{"formula": "C32H16Cl2GeN8", "space_group": "P-1", "property": "spin–orbit splittings at the band edges", "method": {"name": "r²SCAN with spin–orbit coupling", "program": "dft", "known_error": "In our tests on 11 semiconductors with no atom heavier than tellurium, r²SCAN's split-off energies were typically 5% under the measured ones (in Carrier and Wei, arXiv:cond-mat/0403409), while its gaps are usually too narrow, and its spin splittings have had only one test against measurement (Sakano et al., arXiv:1205.3005)."}, "notes": ["The bands, and so the gap, were made self-consistent with spin–orbit coupling, with no atom moved.", "The crystal has an inversion, which with time reversal keeps every level twofold, so no band's spins are split.", "Coordinates of k are in the reciprocal axes of the conventional cell."], "caution": "The crystal's structure or ground state is in some doubt; see the notes after the results.", "structure": {"cell": {"a": 7.071, "b": 8.579, "c": 10.861, "alpha": 73.88, "beta": 80.43, "gamma": 84.42}, "sites": [["Ge", "1a", 0, 0, 0], ["C", "2i", 0.0029, 0.2101, 0.1766], ["C", "2i", 0.0322, 0.6759, 0.6237], ["C", "2i", 0.0631, 0.7844, 0.6915], ["C", "2i", 0.1116, 0.709, 0.4938], ["C", "2i", 0.1735, 0.9198, 0.6323], ["C", "2i", 0.1739, 0.0059, 0.7292], ["C", "2i", 0.1802, 0.309, 0.9746], ["C", "2i", 0.2217, 0.8446, 0.4342], ["C", "2i", 0.2553, 0.2221, 0.7952], ["C", "2i", 0.2552, 0.9512, 0.5029], ["C", "2i", 0.3036, 0.4259, 0.883], ["C", "2i", 0.3524, 0.3699, 0.7719], ["C", "2i", 0.3726, 0.569, 0.8898], ["C", "2i", 0.4573, 0.4033, 0.3288], ["C", "2i", 0.4737, 0.4534, 0.6652], ["C", "2i", 0.4927, 0.6537, 0.7822], ["N", "2i", 0.0658, 0.9248, 0.8423], ["N", "2i", 0.112, 0.3191, 0.0927], ["N", "2i", 0.1535, 0.1889, 0.9181], ["N", "2i", 0.2641, 0.1403, 0.7078], ["H", "2i", 0.0516, 0.4291, 0.3284], ["H", "2i", 0.0892, 0.6291, 0.4363], ["H", "2i", 0.281, 0.8657, 0.3326], ["H", "2i", 0.3407, 0.0557, 0.4574], ["H", "2i", 0.3333, 0.6137, 0.975], ["H", "2i", 0.3643, 0.334, 0.4116], ["H", "2i", 0.4514, 0.234, 0.2155], ["H", "2i", 0.5129, 0.4061, 0.5814], ["Cl", "2i", 0.2656, 0.858, 0.0817]], "relaxed_in": "r²SCAN+rVV10", "starting_structure": "a measured one from the Crystallography Open Database"}, "values": {"r²SCAN_gap_without_the_coupling_eV": 1.07, "r²SCAN_gap_with_the_coupling_eV": 1.07, "valence_top_at": "Γ", "conduction_bottom_at": "near k = (0.12, −0.02, 0.46)", "valence_spin_splitting_meV": 0, "valence_spin_splitting_coefficient_α_eV_Å": 0, "conduction_spin_splitting_meV": 0, "conduction_spin_splitting_coefficient_α_eV_Å": 0}, "ground_state": {"method": "r²SCAN+rVV10", "program": "dft", "energy_above_hull_meV_per_atom": 218, "magnetic_order": "none"}, "notes_on_the_results": {"notes": ["Without the coupling, neither edge is a threefold level that lies clear of the other bands, so no split-off energy is given.", "The remaining notes are on the crystal's structure and ground state.", "Its volume ends 6% smaller than in the measured structure from which it began. The calculation leaves out thermal and zero-point expansion.", "In our tests on crystals of molecules, so narrow a gap in r²SCAN+rVV10 was typically 25 to 40% narrower than HSE06's, which may itself be too narrow."]}, "run_times": {"this_property": ["r²SCAN single point, 2 runs (59 atoms): 7 s (18 k-points) and 13 s (72 k-points) on 16 vCPUs (AMD EPYC).", "r²SCAN single point with band energies, 2 runs (59 atoms, 18 k-points): 13 s (bands at 30 k-points) and 23 s (bands at 81 k-points) on 16 vCPUs (AMD EPYC).", "r²SCAN+SOC single point with band energies (59 atoms, 18 k-points, with a search for the band edges over many further k-points): 28 s on 16 vCPUs (AMD EPYC).", "Together these used 22 vCPU-minutes."]}}